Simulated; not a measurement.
{"formula": "CrNi2Pt", "space_group": "I-4m2", "property": "optical response and colour of a metal", "method": {"name": "r²SCAN", "program": "dft", "known_error": "In our tests on 21 metals, its reflectance near 633 nm missed the measured one by 4 percentage points in the median, but by 19 to 28 in copper, TiN and AuAl₂, and in an earlier test by 38 in VN."}, "notes": ["The spectrum is that of independent particles, without local fields or spin–orbit coupling. The free electrons' damping isn't calculated, but taken as 0.1 eV. The transitions between bands are smeared by 0.1 eV, and their lifetimes, which would smooth peaks and dips, are left out.", "A reflectance is a flat surface's at normal incidence, and the colour is that of its mirror reflection in daylight. They and ε are means over polarisations. The film is free-standing and has that mean ε, and the sunlight is AM1.5G. The sphere is far smaller than the wavelength, and a value for a range is a mean over photon energy. The dip is the lowest clear local minimum from 390 to 750 nm, and its place is only rough.", "These are the figures of the magnetic order that is given, and can change much with that order. The plasma energy and colour can be far off if the moments are false.", "The lowest plasmon is taken as the first energy at which ε₁ rises through zero with an ε₂ under 2, or under 5 if that zero is sharp.", "The remaining notes are on the crystal's structure and ground state.", "r²SCAN puts the magnetic metals Cr, Fe and Co too low in energy beside many of their compounds, so one that has been made can seem unstable, most of all where that element is among its competing phases.", "r²SCAN can give a metal moments that are too large, or that the real one lacks, and can choose the wrong order."], "values": {"unscreened_plasma_energy_of_free_electrons_eV": 3.93, "least_unscreened_plasma_energy_over_polarisations_eV": 3.3, "polarisation_of_plasmon_and_onset": "across c", "lowest_plasmon_eV": null, "interband_onset_eV": null, "reflectance_percent": {"450 nm": 64, "550 nm": 62, "633 nm": 62, "650 nm": 62}, "permittivity_at_633_nm": {"ε1": -3.2, "ε2": 29}, "dip_in_reflectance": {"wavelength_nm": 630, "reflectance_percent": 62}, "interband_ε2": {"0.5 eV": 147, "0.75 eV": 80, "1 eV": 45, "1.25 eV": 39, "1.5 eV": 35, "2 eV": 29, "3 eV": 18, "5 eV": 5.9}, "plasmonic_quality_−ε1/ε2_at_633_nm": 0.11, "colour_CIELAB": {"L*": 83, "a*": 0, "b*": -1, "C*": 1}, "sunlight_absorbed_by_an_opaque_piece_percent": 32, "daylight_through_a_10_nm_film_percent": 14, "width_of_hyperbolic_range_eV": 0.0, "absorption_of_a_small_sphere_in_water_um2_per_um3": {"400 to 700 nm": 11, "700 to 1350 nm": 3.7}, "mean_interband_ε2_from_800_to_2500_nm": 61}, "structure": {"cell": {"a": 3.637, "c": 7.442}, "sites": [["Cr", "2a", 0, 0, 0], ["Ni", "2b", 0, 0, 0.5], ["Ni", "2c", 0, 0.5, 0.25], ["Pt", "2d", 0, 0.5, 0.75]], "relaxed_in": "r²SCAN", "starting_structure": "a calculated one from the Alexandria database"}, "ground_state": {"method": "r²SCAN", "program": "dft", "energy_above_hull_meV_per_atom": 76, "magnetic_order": "antiferromagnetic"}, "notes_on_the_results": {"notes": ["The free electrons' plasma energy is 3.93 eV (4.2 across c and 3.3 along c). The plasmon is given for light polarised across c, where the crystal conducts best. That polarisation's ε₁ first rises through zero at 10.71 eV, but with an ε₂ of 2.2 that is too damped to count as a plasmon. With such a loss a zero counts only if its width is under a fifth of its energy, and this one's width is more than that energy. That polarisation has no plasmon up to 24 eV.", "For light polarised across c, the ε₂ of the transitions between bands is already over 1 at 0.3 eV, the lowest energy that is looked at, so no onset is given.", "At 633 nm, by axis, ε is −5.5 + 26i across c and 1.5 + 34i along c.", "The absorption of a small sphere of it in water has no strong, clear peak between 0.5 and 5 eV, but rises to 91 μm² per μm³ by 5 eV. The sphere's plasmon needs ε₁ near −3.5 and a small ε₂.", "From 1.60 eV to 2.02 eV, ε₁ is negative for one polarisation and positive for another, and that is the widest of several such stretches. But to count as hyperbolic it has to be larger in size than ε₂ in both, and no such range is 0.05 eV wide. Within that stretch it comes nearest at 1.72 eV, where ε is −10 + 29i across c and 2.6 + 32i along c."]}, "run_times": {"this_property": ["r²SCAN single point with independent-particle optics (8 atoms, 968 k-points, 484-point k-mesh for the optics, 142 bands, k·p interpolation between the k-points, spin-polarised): 4.6 min on 4 vCPUs (AMD EPYC)."]}}